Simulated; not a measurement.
{"formula": "YRh2Si2", "space_group": "P4/nmm", "property": "plasma frequency and Fermi velocity", "method": {"name": "r²SCAN", "program": "The DFT code and BoltzTraP2 26.3.1", "known_error": "In our tests on 28 metals, its plasma frequencies missed the measured ones by 13% in the median and were mostly too high, most of all in the magnets Fe and FeSn, at 1.7 and 2.6 times the measured."}, "notes": ["BoltzTraP2 interpolated the bands from 135 irreducible k-points. The sums over the Fermi surface are at 300 K, without spin–orbit coupling. The plasma frequency is Drude's, unscreened. All electrons are taken to have one mean free path λ, which isn't calculated. Correlations that make electrons heavier are left out."], "values": {"plasma_frequency_eV": 4.35, "rms_fermi_velocity_1e5_m_per_s": 4.7, "resistivity_times_mean_free_path_1e-16_ohm_m2": 13.2, "lowest_plasma_frequency_eV": 2.95, "highest_plasma_frequency_eV": 4.9, "resistivity_times_mean_free_path_along_best_axis_1e-16_ohm_m2": 10.8, "resistivity_times_mean_free_path_along_worst_axis_1e-16_ohm_m2": 24.0}, "structure": {"origin_choice": 2, "cell": {"a": 4.1, "c": 9.757}, "sites": [["Y", "2c", 0.25, 0.25, 0.2558], ["Rh", "2a", 0.75, 0.25, 0], ["Rh", "2c", 0.25, 0.25, 0.6279], ["Si", "2b", 0.75, 0.25, 0.5], ["Si", "2c", 0.25, 0.25, 0.8707]], "relaxed_in": "r²SCAN", "starting_structure": "a calculated one from the Alexandria database"}, "ground_state": {"method": "r²SCAN", "program": "dft", "energy_above_hull_meV_per_atom": 67, "magnetic_order": "none"}, "notes_on_the_results": {"notes": ["The plasma frequency is 4.90 eV in the ab plane and 2.95 along c, with a root mean square of 4.35. On their own k-mesh, these sums have 0.54 states per eV and atom at the Fermi level.", "The resistivity times λ is 10.8 × 10⁻¹⁶ Ω m² in the ab plane and 24.0 along c, with a harmonic mean of 13.2.", "The remaining notes are on the crystal's structure and ground state.", "The crystal lies 67 meV per atom above another structure of this formula, a measured one (COD 1539353) in space group I4/mmm."]}, "run_times": {"this_property": ["r²SCAN single point with band energies (10 atoms, 256 k-points, bands at 56 k-points): 18 s on 4 vCPUs (Intel Xeon).", "r²SCAN single point with band energies, 2 runs (10 atoms, 256 k-points): 11 s (bands at 135 k-points) and 16 s (bands at 320 k-points) on 16 vCPUs (Intel Xeon).", "BoltzTraP2, band interpolation and Boltzmann transport, 2 runs (10 atoms, 7 bands): 5 s (135 irreducible k-points) and 6 s (56 irreducible k-points) on 4 vCPUs (Intel Xeon).", "Together these used 9.1 vCPU-minutes."]}}